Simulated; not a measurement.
{"material": "amorphous SiO₂/largely crystalline HfO₂ with an oxide layer of 75% Gd and 25% Zr", "family": "dipole layers between amorphous silica and largely crystalline hafnia", "design": {"dopant": "Zr", "codopant": "Gd", "share": 75}, "added_cations_1e14_per_cm2": {"Gd": 5.44, "Zr": 1.81}, "method": "Learned potentials made this structure. NEP89 quenched the two films, and PET-MAD relaxed them, and then, with every mass set to 25 u, melted the middle of the stack at 5000 K, held it at 3200 K for 4.5 ps, cooled it to 1400 K in 9 ps and then to 100 K, and relaxed it. r²SCAN in VASP at 420 eV (PAW, Γ point, dipole correction) then relaxed it for up to 12 steps, towards 0.12 eV/Å. Atoms tagged 0 stayed where the potentials put them, and those tagged 2 moved as one body. A threshold shift is the vacuum step of a blank, which is the same stack with a layer of HfO₂, less this stack's. The learned potential is poor for open 4f shells, so it melted Y in place of Gd, and only the DFT relaxation tells the two apart. There Gd is trivalent, with its 4f electrons held in the core, so their levels are left out of the gap. Our DFT code has no PAW file of Eu, Gd or Yb with 4f in the core, so VASP calculated these cells. The undoped ones are our DFT code's.", "check_against_measurements": "This method missed its check: for six elements, differences between mean shifts were 0.32 V off, where 0.25 was allowed and predicting no change gives 0.44. That supports a large change's direction, and not its size. The other quantities are unchecked. Measured with Gd alone, in other stacks: about −0.35 V from a cap of unknown dose, though +0.11 V without the gate's silicon overlayer (Caraveo-Frescas et al., Applied Physics Letters, 2012). No measured shift was compared for Zr.", "limits": "There is no silicon channel, gate metal or fixed charge, and the layer was put at the interface by hand. The potentials have no explicit long-range electrostatics. PET-MAD's energies favour large dipoles more than r²SCAN's do, so it probably exaggerates differences between layers. The slab's free faces can set its gap. The melt's height is fixed by an assumed volume for each oxide, which the added thickness mostly repeats.", "note": "This is one small glass. Its step scatters from glass to glass by 0.6 to 1.2 V, depending on the layer, so only the mean of many is a prediction. A state's shares are of its weight inside VASP's PAW spheres, and another division would give other shares.", "zero_of_the_shifts": "The blank only adds HfO₂ to HfO₂, which should shift nothing, yet its vacuum step lies 0.26 ± 0.05 V from that of the stack with no layer, for an unknown cause. So the zero of these shifts is unsure by about that much, and those from the blank were mostly more negative than the measured ones. This layer's mean shift is negative from the blank and positive from the stack with no layer, so the calculation doesn't show which way it moves a threshold.", "threshold_shift_of_all_cells_V": {"mean": -0.244, "standard_error": 0.07, "cells": 128, "mean_from_the_stack_with_no_layer": 0.021}, "r2SCAN": {"vacuum_step_hafnia_less_silica_eV": -2.88, "slab_gap_eV": 3.041, "highest_filled_state_shares": {"O": 0.94, "Si": 0.01, "Hf": 0.0, "Gd": 0.05, "Zr": 0.0}, "lowest_empty_state_shares": {"O": 0.15, "Si": 0.0, "Hf": 0.84, "Gd": 0.0, "Zr": 0.0}, "threshold_shift_V": 1.335, "largest_force_left_eV_per_angstrom": 0.117, "dopants": {"Gd": {"effective_coordination_number": 5.33, "oxygen_bond_angstrom": 2.277, "share_of_its_oxygens_on_Si": 0.32, "share_of_its_oxygens_on_Hf": 0.77}, "Zr": {"effective_coordination_number": 5.3, "oxygen_bond_angstrom": 2.079, "share_of_its_oxygens_on_Si": 0.09, "share_of_its_oxygens_on_Hf": 0.91}}, "Si_O_Si_bridges": 42, "oxygens_on_one_Si": 12, "O_O_bonds": 0}, "structure_from_the_learned_potentials": {"cell_angstrom": [10.5, 10.5, 29.0], "elements": "O Si Si Si O O O Si O O O O O O O Si O O Si Si O O Si O O Si O O Si O Si O Si O Si O O O Si O O O O O Si Si O O O Si O O O O Si O O Si O O O O O Si O Si O Si Si Si O O O O O Hf O Hf O O Hf Hf Hf Hf Hf O O O Hf O O O O Hf O Hf O O O O O O O O O O O O O Hf O Hf Hf O Hf Hf O O O O Hf Hf O O O Hf O O Hf O Hf Hf Hf O O O Hf O O O O Hf O O O Gd Zr Zr O O O O O O Gd Gd Gd O O Gd O O O O Gd", "tags": "111010100110101011000100100011101000011111101111011010101000010100111010111121111111212121222221221212221222122122211111211122211122221122122121111111111111111111111", "positions_angstrom": [[5.679, 7.126, 13.241], [5.641, 9.581, 9.872], [1.591, 8.814, 12.969], [6.634, 8.382, 7.299], [6.031, 1.464, 12.776], [3.826, 2.789, 8.613], [0.238, 1.455, 12.009], [9.465, 2.589, 8.066], [0.504, 2.255, 7.602], [9.718, 0.573, 14.365], [1.278, 5.826, 9.911], [0.215, 10.23, 7.56], [6.178, 0.54, 10.3], [9.564, 5.928, 5.879], [5.685, 8.433, 11.004], [0.152, 10.073, 5.924], [1.927, 5.293, 12.511], [6.51, 3.196, 10.708], [8.408, 1.641, 5.63], [4.251, 2.934, 7.074], [5.741, 6.997, 7.3], [9.666, 3.896, 15.467], [5.97, 5.375, 7.221], [7.142, 5.053, 6.158], [6.651, 5.905, 11.088], [5.689, 0.572, 5.892], [8.088, 7.968, 6.755], [10.138, 7.206, 8.189], [9.721, 2.575, 11.302], [2.254, 9.134, 11.548], [6.037, 4.668, 10.226], [8.391, 1.663, 7.264], [3.619, 3.258, 10.137], [6.766, 9.087, 8.741], [2.854, 0.858, 5.937], [1.548, 0.157, 5.265], [4.211, 0.313, 5.222], [1.567, 0.424, 9.708], [0.544, 7.206, 9.52], [7.952, 8.008, 12.207], [4.415, 4.675, 10.375], [0.034, 8.281, 13.069], [2.092, 3.475, 10.486], [4.683, 4.481, 6.774], [9.448, 7.324, 12.256], [2.44, 9.544, 9.99], [2.602, 7.94, 13.885], [9.431, 2.265, 9.684], [3.076, 2.492, 6.012], [5.799, 1.808, 11.258], [10.345, 4.082, 11.334], [6.43, 4.784, 8.657], [10.003, 7.45, 10.735], [9.149, 4.119, 7.67], [6.495, 7.354, 11.858], [2.651, 0.53, 7.547], [4.019, 9.654, 9.556], [9.586, 7.378, 6.656], [9.504, 0.503, 5.231], [8.792, 3.213, 5.231], [6.974, 1.133, 5.041], [4.199, 2.09, 11.075], [6.045, 9.573, 6.386], [10.482, 3.861, 16.785], [5.433, 1.809, 6.928], [8.686, 4.574, 6.176], [1.462, 3.225, 16.782], [0.562, 1.061, 13.554], [1.305, 4.739, 11.134], [1.196, 0.878, 8.181], [1.51, 2.172, 14.258], [10.424, 8.464, 5.759], [8.415, 2.726, 20.245], [3.225, 2.509, 18.643], [1.228, 2.776, 20.302], [6.489, 9.165, 19.825], [10.141, 1.331, 22.144], [3.095, 4.139, 19.802], [4.846, 7.907, 20.262], [8.402, 5.31, 19.75], [5.023, 1.597, 18.634], [2.909, 1.992, 15.657], [10.306, 9.108, 19.819], [8.278, 1.522, 18.335], [6.641, 5.11, 23.532], [3.261, 5.404, 18.122], [4.892, 9.062, 23.897], [6.675, 2.935, 18.168], [4.892, 7.694, 22.427], [9.848, 2.893, 18.061], [3.137, 3.86, 21.947], [6.641, 6.578, 22.138], [10.144, 3.859, 21.95], [10.14, 5.108, 23.535], [3.139, 1.33, 22.141], [10.1, 4.133, 19.86], [4.888, 3.813, 23.897], [1.394, 9.059, 23.898], [8.316, 7.74, 15.985], [10.14, 6.578, 22.142], [4.541, 10.251, 19.207], [1.393, 3.812, 23.909], [1.39, 1.001, 23.959], [8.391, 1.005, 23.958], [3.03, 8.065, 18.132], [8.387, 6.257, 23.956], [6.648, 3.857, 21.949], [4.892, 1.003, 23.951], [4.899, 1.958, 16.657], [4.891, 2.444, 22.426], [6.648, 9.107, 21.944], [6.418, 7.385, 15.051], [1.39, 7.693, 22.424], [1.39, 6.255, 23.956], [8.392, 7.696, 22.424], [1.484, 6.569, 18.025], [6.968, 2.863, 15.158], [4.921, 5.262, 19.98], [1.331, 5.227, 19.753], [1.413, 7.832, 20.317], [10.141, 10.356, 23.53], [3.038, 9.101, 19.873], [1.531, 10.343, 19.84], [5.083, 2.728, 20.323], [3.143, 6.579, 22.142], [6.643, 10.359, 23.528], [10.143, 9.108, 21.943], [9.729, 0.254, 18.822], [6.661, 4.209, 19.809], [8.38, 8.298, 20.163], [1.39, 2.446, 22.433], [8.393, 2.448, 22.431], [3.14, 10.355, 23.528], [8.396, 3.813, 23.908], [3.968, 3.964, 15.289], [3.923, 0.34, 14.917], [3.14, 5.108, 23.533], [6.644, 1.33, 22.139], [6.866, 0.531, 19.306], [4.893, 6.256, 23.959], [8.394, 9.062, 23.9], [5.808, 3.952, 16.213], [3.14, 9.107, 21.942], [10.356, 7.911, 18.207], [6.524, 8.023, 18.231], [6.011, 0.942, 14.741], [4.837, 6.711, 18.356], [8.698, 9.685, 15.366], [2.134, 0.446, 16.792], [1.754, 6.674, 16.109], [4.749, 7.441, 16.126], [6.939, 9.429, 14.586], [1.696, 8.318, 9.232], [9.227, 5.969, 13.041], [2.983, 9.064, 15.796], [1.216, 1.484, 18.453], [8.324, 4.168, 13.818], [10.295, 5.249, 17.691], [8.509, 2.664, 12.325], [8.411, 6.794, 17.988], [7.95, 0.488, 16.633], [6.732, 5.421, 15.117], [6.343, 5.397, 17.817], [1.496, 10.213, 13.774], [2.77, 5.754, 14.385]]}, "structure_after_r2SCAN": {"cell_angstrom": [10.5, 10.5, 29.0], "elements": "O Si Si Si O O O Si O O O O O O O Si O O Si Si O O Si O O Si O O Si O Si O Si O Si O O O Si O O O O O Si Si O O O Si O O O O Si O O Si O O O O O Si O Si O Si Si Si O O O O O Hf O Hf O O Hf Hf Hf Hf Hf O O O Hf O O O O Hf O Hf O O O O O O O O O O O O O Hf O Hf Hf O Hf Hf O O O O Hf Hf O O O Hf O O Hf O Hf Hf Hf O O O Hf O O O O Hf O O O Gd Zr Zr O O O O O O Gd Gd Gd O O Gd O O O O Gd", "tags": "111010100110101011000100100011101000011111101111011010101000010100111010111121111111212121222221221212221222122122211111211122211122221122122121111111111111111111111", "positions_angstrom": [[5.945, 7.272, 13.199], [5.663, 9.564, 9.871], [1.659, 8.971, 12.888], [6.634, 8.382, 7.299], [6.074, 1.709, 12.817], [3.826, 2.789, 8.613], [0.376, 1.624, 11.981], [9.465, 2.589, 8.066], [0.504, 2.255, 7.602], [10.061, 0.841, 14.438], [1.359, 5.825, 9.766], [0.215, 10.23, 7.56], [6.234, 0.453, 10.466], [9.564, 5.928, 5.879], [5.623, 8.307, 10.889], [0.152, 10.073, 5.924], [1.892, 5.441, 12.422], [6.57, 3.153, 10.635], [8.408, 1.641, 5.63], [4.251, 2.934, 7.074], [5.741, 6.997, 7.3], [9.925, 4.399, 15.287], [5.97, 5.375, 7.221], [7.142, 5.053, 6.158], [6.754, 5.846, 11.12], [5.689, 0.572, 5.892], [8.088, 7.968, 6.755], [10.138, 7.206, 8.189], [9.776, 2.662, 11.279], [2.31, 9.136, 11.449], [6.088, 4.641, 10.224], [8.391, 1.663, 7.264], [3.643, 3.248, 10.14], [6.766, 9.087, 8.741], [2.854, 0.858, 5.937], [1.548, 0.157, 5.265], [4.211, 0.313, 5.222], [1.574, 0.433, 9.704], [0.675, 7.244, 9.415], [8.046, 8.149, 11.843], [4.472, 4.642, 10.419], [0.033, 8.633, 13.024], [2.128, 3.506, 10.53], [4.683, 4.481, 6.774], [9.555, 7.585, 12.15], [2.5, 9.573, 9.899], [2.607, 8.042, 13.821], [9.453, 2.3, 9.692], [3.076, 2.492, 6.012], [5.836, 1.818, 11.264], [10.34, 4.207, 11.275], [6.43, 4.784, 8.657], [10.308, 7.585, 10.734], [9.149, 4.119, 7.67], [6.611, 7.378, 11.73], [2.651, 0.53, 7.547], [4.074, 9.734, 9.506], [9.586, 7.378, 6.656], [9.504, 0.503, 5.231], [8.792, 3.213, 5.231], [6.974, 1.133, 5.041], [4.233, 2.055, 11.044], [6.045, 9.573, 6.386], [10.636, 4.296, 16.666], [5.433, 1.809, 6.928], [8.686, 4.574, 6.176], [1.622, 3.664, 16.626], [0.83, 1.282, 13.494], [1.328, 4.818, 11.049], [1.196, 0.878, 8.181], [1.802, 2.414, 14.133], [10.424, 8.464, 5.759], [8.543, 3.154, 20.13], [3.372, 2.963, 18.534], [1.343, 3.217, 20.197], [6.586, 9.61, 19.719], [10.251, 1.814, 22.026], [3.206, 4.584, 19.694], [4.953, 8.346, 20.166], [8.522, 5.713, 19.706], [5.146, 2.011, 18.583], [3.149, 2.279, 15.576], [10.417, 9.578, 19.715], [8.383, 1.906, 18.12], [6.751, 5.593, 23.415], [3.348, 5.846, 18.053], [5.002, 9.545, 23.779], [6.786, 3.336, 18.088], [5.002, 8.177, 22.309], [9.939, 3.293, 17.875], [3.246, 4.343, 21.829], [6.75, 7.061, 22.02], [10.254, 4.343, 21.832], [10.25, 5.592, 23.418], [3.249, 1.814, 22.024], [10.198, 4.531, 19.734], [4.998, 4.296, 23.779], [1.503, 9.542, 23.781], [8.481, 8.007, 15.904], [10.25, 7.062, 22.024], [4.669, 10.692, 19.2], [1.503, 4.295, 23.791], [1.5, 1.485, 23.841], [8.5, 1.488, 23.84], [3.148, 8.485, 18.033], [8.497, 6.74, 23.838], [6.758, 4.341, 21.832], [5.002, 1.486, 23.833], [5.075, 2.251, 16.613], [5.001, 2.927, 22.308], [6.758, 9.59, 21.826], [6.599, 7.666, 14.977], [1.5, 8.177, 22.306], [1.5, 6.738, 23.838], [8.501, 8.179, 22.307], [1.582, 7.005, 18.011], [7.179, 3.165, 15.207], [5.026, 5.686, 19.894], [1.431, 5.654, 19.692], [1.526, 8.28, 20.217], [10.251, 10.839, 23.412], [3.151, 9.527, 19.76], [1.648, 10.763, 19.718], [5.204, 3.168, 20.239], [3.252, 7.063, 22.024], [6.753, 10.842, 23.411], [10.253, 9.591, 21.825], [9.818, 0.718, 18.765], [6.775, 4.636, 19.705], [8.491, 8.742, 20.072], [1.5, 2.93, 22.315], [8.503, 2.931, 22.313], [3.25, 10.838, 23.41], [8.506, 4.297, 23.79], [4.136, 4.253, 15.254], [4.12, 0.628, 14.88], [3.25, 5.591, 23.416], [6.754, 1.813, 22.021], [6.993, 0.944, 19.141], [5.002, 6.739, 23.841], [8.504, 9.545, 23.782], [5.973, 4.285, 16.167], [3.25, 9.59, 21.824], [10.483, 8.38, 18.123], [6.629, 8.465, 18.152], [6.257, 1.175, 14.78], [4.954, 7.131, 18.249], [8.949, 9.902, 15.255], [2.299, 0.804, 16.702], [1.773, 7.054, 16.105], [4.95, 7.82, 16.083], [7.218, 9.654, 14.414], [1.832, 8.335, 9.085], [9.325, 6.297, 13.037], [3.103, 9.333, 15.662], [1.332, 1.909, 18.309], [8.448, 4.422, 13.686], [10.422, 5.634, 17.657], [8.597, 2.738, 12.344], [8.53, 7.223, 17.973], [8.143, 0.731, 16.521], [6.917, 5.724, 15.15], [6.474, 5.785, 17.795], [1.751, 10.407, 13.652], [2.568, 5.825, 14.388]]}, "run_times": ["melt and quench of 2 cells with the learned potential PET-MAD, 64 runs (165 atoms): 2,067 to 12,737 s each on 4 vCPUs (AMD EPYC, Intel Xeon).", "r²SCAN relaxation in VASP, 128 runs (165 atoms): 1,001 to 4,158 s each on 16 vCPUs (AMD EPYC, Intel Xeon).", "HSE06 single point in VASP, 4 runs (165 atoms): 1,374 to 1,859 s each on 16 vCPUs (AMD EPYC, Intel Xeon)."]}